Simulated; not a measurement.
{"formula": "Ba6Ge2NF", "space_group": "P2_1/c", "property": "band gap", "method": {"name": "HSE06, without phonons or spin–orbit coupling, but for the values that name the coupling", "program": "dft"}, "notes": ["HSE06's band edges were sought on its k-mesh, at points where the ground state's bands lie at or near their edges, and where its own levels pointed to a narrower gap. So a place that symmetry doesn't fix is usually taken from those bands, and is only rough.", "Coordinates of k are in the reciprocal axes of the conventional cell."], "structure": {"cell": {"a": 7.577, "b": 7.711, "c": 13.216, "beta": 125.01}, "sites": [["Ba", "4e", 0.1605, 0.2179, 0.4588], ["Ba", "4e", 0.2384, 0.7038, 0.4569], ["Ba", "4e", 0.3227, 0.0188, 0.242], ["Ge", "4e", 0.2369, 0.0403, 0.7496], ["N", "2a", 0, 0, 0], ["F", "2d", 0.5, 0, 0.5]], "relaxed_in": "r²SCAN+rVV10", "starting_structure": "a calculated one from the Alexandria database"}, "values": {"band_gap_eV": 0.79, "gap_type": "indirect, but nearly direct", "valence_top_at": "near k = (0.07, 0.13, 0.1)", "conduction_bottom_at": "Γ", "least_direct_gap_eV": 0.8, "least_direct_gap_at": "Γ", "band_gap_with_spin_orbit_eV": 0.79}, "ground_state": {"method": "r²SCAN+rVV10", "program": "dft", "energy_above_hull_meV_per_atom": 0, "band_gap_eV": 0.6, "magnetic_order": "none"}, "notes_on_the_results": {"notes": ["At their nearest, the two edges' k-points lie 0.16 Å⁻¹ apart.", "Spin–orbit coupling doesn't change the gap in r²SCAN on this structure, and so is taken not to change HSE06's."], "on_the_method": {"known_error": "In our tests on 27 semiconductors to which it gave under 1 eV, HSE06 missed the measured gap by 0.2 eV on average."}}, "run_times": {"this_property": ["HSE06 single point with band energies (20 atoms, 24 k-points, bands at 4 k-points): 48 s on 32 vCPUs (AMD EPYC).", "r²SCAN single point (20 atoms, 18 k-points): 18 s on 4 vCPUs (AMD EPYC).", "r²SCAN single point (20 atoms, 72 k-points): 17 s on 16 vCPUs (AMD EPYC).", "r²SCAN single point with band energies, 2 runs (20 atoms, 36 k-points): 15 s (bands at 20 k-points) and 29 s (bands at 97 k-points) on 16 vCPUs (AMD EPYC).", "r²SCAN+SOC single point with band energies (20 atoms, 24 k-points, with a search for the band edges over many further k-points): 68 s on 16 vCPUs (AMD EPYC).", "Together these used 61 vCPU-minutes.", "Of these, the runs added for a study of the band edges with spin–orbit coupling (methods run: r²SCAN, r²SCAN+SOC) used 36 vCPU-minutes.", "A calculation may also rest on runs that weren't added for it."]}}